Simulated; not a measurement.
{"formula": "ErYMgS4", "space_group": "Imma", "property": "effective masses", "method": {"name": "r²SCAN without spin–orbit coupling or phonons, as the bare bands' conductivity masses, averaged over each edge's carriers at 300 K", "program": "Our DFT code and BoltzTraP2 26.3.1", "known_error": "We have no test with 4f electrons in the core, and in our tests against HSE06 with spin–orbit coupling, r²SCAN's mean masses were 8% off for the electrons of 12 semiconductors and 13% off for the holes of nine, which were mostly too light."}, "notes": ["A carrier's mass is the harmonic mean over directions.", "The distance to the next band is the least at one k-point, among the states within 0.1 eV of the edge.", "Real 4f levels, which are left out, can lie within the gap, and then take the place of a band edge.", "The remaining notes are on the crystal's structure and ground state.", "Er is calculated as trivalent, with its 4f electrons held in the core, so their moment and levels are left out. Its PAW file is pslibrary's, regenerated with an added f projector that was set by agreement with VASP.", "The gap in r²SCAN is usually too narrow, but the 4f levels that are left out, above all Pr's and Tb's, can really lie inside a wide gap, and make the real one narrower still."], "values": {"electron_mass_mₑ": 0.48, "electron_masses_by_direction_mₑ": {"along a": 0.47, "along c": 0.48, "along b": 0.48}, "electron_density_of_states_mass_mₑ": 0.46, "effective_density_of_conduction_states_at_300_K_per_cm3": 7.8e+18, "conduction_bottom_at": "Γ", "distance_to_the_next_conduction_band_eV": 0.41, "hole_mass_mₑ": 1.3, "hole_masses_by_direction_mₑ": {"along a": 1.1, "along c": 1.3, "along b": 1.4}, "hole_density_of_states_mass_mₑ": 2.3, "effective_density_of_valence_states_at_300_K_per_cm3": 9e+19, "valence_top_at": "Γ", "distance_to_the_next_valence_band_eV": 0.0}, "structure": {"cell": {"a": 7.832, "b": 7.856, "c": 11.094}, "sites": [["Er", "4c", 0.25, 0.25, 0.25], ["Y", "4a", 0, 0, 0], ["Mg", "4e", 0, 0.25, 0.6252], ["S", "8h", 0, 0.0112, 0.2464], ["S", "8i", 0.2422, 0.25, 0.006]], "relaxed_in": "r²SCAN", "starting_structure": "a calculated one from the Alexandria database"}, "ground_state": {"method": "r²SCAN", "program": "our DFT code", "energy_above_hull_meV_per_atom": 5, "magnetic_order_without_4f_moments": "none"}, "run_times": {"this_property": ["Our DFT code, r²SCAN single point with band energies (14 atoms, 3×3×3 k-mesh, bands at 38 k-points): 25 s on 4 vCPUs (Intel Xeon).", "Our DFT code, r²SCAN single point with band energies, 5 runs (14 atoms, 3×3×3 k-mesh): from 11 s to 24 s (both of those: bands at 320 k-points) on 16 vCPUs, summing to 75 s.", "BoltzTraP2, band interpolation and Boltzmann transport (14 atoms, 6 bands, 590 irreducible k-points): 13 s on 4 vCPUs (AMD EPYC).", "Together these used 23 vCPU-minutes."]}}